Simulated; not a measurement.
{"material": "amorphous Ti₅₁Ba₄₉ oxide", "nominal_atomic_percent": {"Ba": 19.52, "O": 60.16, "Ti": 20.32}, "how_its_cells_were_made": "The learned potential PET-MAD-S 1.6 cooled 6 melts of about 98 atoms (starting temperature 3700 to 4200 K) at 81 to 93 K/ps, with its pressure corrected to DFT's, to 45% of their starting temperature, and then to 300 K in a few ps. VASP, in r²SCAN+rVV10 without spin, then relaxed each glass's atoms and volume at 0 K. Springs kept the hot anions from pairing. So fast a quench leaves more disorder than a real glass has, and the composition may really crystallise or unmix.", "cell": "Number 1 of 6. One cell's values scatter about the glass's.", "atoms_in_the_cell": {"Ba": 19, "O": 59, "Ti": 20}, "structure": {"method": "A learned potential's quench, last relaxed in r²SCAN+rVV10 by our DFT code.", "cubic_cell_side_angstrom": 11.661, "positions_angstrom": {"Ba": [[1.88, 5.82, 10.2], [11.4, 3.68, 3.95], [6.17, 5.62, 8.89], [1.24, 0.49, 2.42], [11.21, 3.18, 7.68], [3.6, 2.81, 0.53], [2.51, 5.84, 6.34], [1.74, 8.43, 3.81], [7.33, 9.3, 10.71], [9.44, 9.75, 4.35], [8.28, 5.7, 4.85], [3.11, 9.4, 0.42], [9.81, 6.19, 10.03], [6.03, 11.17, 2.71], [8.07, 4.17, 1.13], [10.25, 0.16, 10.78], [3.53, 5.28, 2.67], [0.78, 9.91, 7.75], [5.7, 8.61, 6.29]], "O": [[7.74, 2.53, 10.64], [5.49, 8.44, 1.37], [10.66, 4.9, 1.41], [6.17, 5.6, 6.3], [8.09, 0.47, 3.69], [11.16, 7.87, 2.38], [2.55, 2.74, 3.16], [6.99, 3.41, 5.02], [2.77, 9.75, 5.93], [9.11, 10.29, 8.84], [4.32, 7.49, 4.03], [5.15, 2.05, 10.2], [8.07, 0.42, 0.83], [9.21, 1.39, 8.48], [5.98, 2.09, 1.31], [0.6, 7.77, 5.99], [6.17, 2.81, 7.75], [2.6, 2.89, 9.57], [1.45, 4.53, 0.81], [4.13, 7.16, 7.89], [1.61, 3.39, 5.82], [8.54, 4.14, 8.54], [7.94, 9.95, 6.59], [1.1, 1.8, 0.04], [2.22, 0.8, 5.06], [0.69, 10.1, 0.78], [0.34, 5.77, 8.05], [11.21, 3.96, 10.39], [4.73, 5.15, 0.11], [4.08, 4.27, 4.93], [8.9, 2.79, 3.12], [10.58, 5.29, 5.78], [7.31, 6.36, 11.31], [10.5, 11.65, 2.72], [4.04, 0.95, 8.02], [4.15, 4.22, 7.72], [6.46, 0.28, 8.54], [2.26, 8.51, 9.67], [10.31, 2.19, 1.03], [4.68, 1.99, 5.74], [3.12, 0.07, 10.51], [7.02, 8.65, 3.88], [7.56, 0.97, 6.29], [9.61, 9.3, 0.1], [9.76, 2.45, 5.62], [6.26, 6.08, 2.28], [7.6, 7.77, 8.56], [4.89, 7.63, 10.6], [10.51, 8.0, 8.31], [1.08, 5.82, 3.39], [10.34, 11.09, 6.48], [0.55, 0.64, 9.05], [2.16, 7.15, 1.37], [3.43, 10.67, 3.28], [5.27, 11.13, 5.62], [5.72, 11.35, 11.24], [4.79, 9.93, 8.84], [11.64, 7.15, 11.52], [9.28, 7.66, 6.12]], "Ti": [[3.95, 8.33, 9.19], [5.51, 3.95, 6.05], [1.8, 1.27, 10.1], [3.44, 11.11, 5.07], [8.88, 8.65, 7.69], [8.87, 11.44, 7.36], [5.8, 0.86, 6.77], [5.72, 6.61, 0.39], [6.64, 1.33, 11.55], [9.22, 1.1, 2.23], [11.02, 6.78, 6.78], [5.79, 7.7, 3.02], [7.84, 2.56, 8.76], [11.16, 8.71, 0.74], [11.55, 3.52, 0.38], [2.93, 2.61, 4.94], [0.54, 6.23, 1.69], [4.89, 11.64, 9.53], [8.28, 2.08, 4.81], [4.24, 2.67, 8.66]]}}, "density": {"method": "The volume that VASP's r²SCAN+rVV10 gave after the learned potential's quench.", "known_error": "It was 4% from the measured density (root mean square) in 45 oxide glasses and dense films.", "g_per_cm3": 4.72}, "thermal_conductivity": {"method": "Calculated by the harmonic theory of Allen and Feldman, in r²SCAN+rVV10 without spin, by our plane-wave PAW DFT code. That relaxed the cell's atoms again at its volume, to 0.003 eV/Å, and found its force constants by perturbation theory, at 500 eV and Γ. They were interpolated to 4×4×4 wavevectors, with the long-ranged forces of the Born charges. A mode's diffusivity sums its couplings to the others by the heat flux, and we gave that sum's delta function a Gaussian's standard deviation of 0.94 meV, which is four spacings of the lower half of the modes. The modes have Bose–Einstein statistics, and the structure is frozen at every temperature. Anharmonicity, the long free paths of sound waves, any electrons' heat and a film's interfaces are left out.", "known_error": "It usually reads low, and it failed its check on films. For about 55 bulk oxide glasses at room temperature, it gave a median 0.8 of the measured value, and 0.65 to 1.1 for eight in ten. About a quarter of those were measured as diffusivities, which we multiplied by our own heat capacities. For 19 oxide and nitride films the median was 0.8 too, but that range was 0.5 to 1.6, and it predicted the changes between one laboratory's films no better than assuming none. In–Zn and In–Ga–Zn oxides read 0.45 to 0.75, and no oxide of Hf or Zr could be checked. Other temperatures are nearly unchecked, and the cold values can be much lower still, as Si₃N₄'s was at 100 K.", "at_300_k_w_per_m_k": 0.532, "along_x_y_and_z_at_300_k_w_per_m_k": [0.515, 0.527, 0.553], "by_temperature_w_per_m_k": {"100 K": 0.309, "150 K": 0.394, "200 K": 0.455, "250 K": 0.499, "300 K": 0.532, "400 K": 0.573, "500 K": 0.597, "600 K": 0.612}}, "dielectric_response": {"method": "Perturbation theory in r²SCAN+rVV10 by our DFT code, on a shifted 2×2×2 mesh, with the ions' part from the harmonic modes at Γ. One soft mode can dominate that part in a cell.", "known_error": "These weren't themselves checked against measurements. In 356 oxide cells both constants were a median 2% above those of a method in VASP, whose static constant erred by about 25% against measured oxides. That one was 1.6 to 1.8 times too high for five of nine films with much La or Zr, and only 0.4 to 0.6 of the four highest measured constants, those of Nb₂O₅, SrTa₂O₆, LaLuO₃ and a bismuth borate.", "electronic_dielectric_constant": 3.85, "static_dielectric_constant": 15.4, "mean_born_charges_e": {"Ba": 2.8, "O": -2.27, "Ti": 4.03}}, "run_times": ["r²SCAN+rVV10 relaxation, perturbation theory with a field and Allen–Feldman sums in our DFT code (98 atoms): 643 s on 16 vCPUs (AMD EPYC)."]}